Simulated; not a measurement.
{"formula": "C8H24Cl2S2Sb2Sn", "space_group": "P2_1/c", "property": "relaxed structure and formation energy", "method": {"name": "r²SCAN+rVV10", "program": "dft", "known_error": "On molecular and organic crystals with hydrogen in our tests, none with a Hubbard U, it put 14 formation energies 0.1 eV per atom below their measured enthalpies, and made volumes 5% too small, on average. Its competing phases and elements may have used any of our builds. Put on one zero, their energies agreed within 0.13 meV per atom in nine of ten, but about one magnetic run in fifty ended in another state."}, "notes": ["The values with spin–orbit coupling rest on a further run, with no atom moved. All the others leave it out.", "The hull is built from a list of measured and predicted phases of these elements, in the same method. Most of those were relaxed by a learned potential and then loosely by DFT, which in a few left the potential's cell as it was.", "The formation energy leaves out zero-point energy, which matters with so much hydrogen.", "The cohesive energy is relative to free atoms, and not to free molecules.", "An organic compound can lie far above the hull and still keep, since its bonds change only over high barriers.", "The groups are judged by their atoms' distances, and leave out bonds to metals.", "A label such as C1 counts that element's sites, in the structure's order.", "In a crystal of molecules, the gap in r²SCAN+rVV10 was typically 35 to 45% narrower than by G₀W₀ in our tests."], "structure": {"cell": {"a": 9.051, "b": 9.94, "c": 12.466, "beta": 127.86}, "sites": [["Sn", "2a", 0, 0, 0], ["C", "4e", 0.1539, 0.0819, 0.9366], ["C", "4e", 0.2181, 0.044, 0.4543], ["C", "4e", 0.283, 0.5981, 0.2254], ["C", "4e", 0.4724, 0.7483, 0.5747], ["Sb", "4e", 0.2482, 0.6442, 0.0449], ["H", "4e", 0.0605, 0.1407, 0.8443], ["H", "4e", 0.2618, 0.1463, 1.0187], ["H", "4e", 0.1576, 0.1136, 0.4854], ["H", "4e", 0.2375, 0.4942, 0.216], ["H", "4e", 0.1296, 0.0327, 0.3445], ["H", "4e", 0.2153, -0.0005, 0.9183], ["H", "4e", 0.1987, 0.6676, 0.2348], ["H", "4e", 0.3569, 0.0779, 0.4931], ["H", "4e", 0.4308, 0.6085, 0.3105], ["H", "4e", 0.3967, 0.2032, 0.3447], ["H", "4e", 0.4504, 0.7523, 0.4785], ["H", "4e", 0.4666, 0.6457, 0.602], ["S", "4e", 0.03, 0.2428, 0.1127], ["Cl", "4e", 0.3213, 0.5608, 0.733]], "relaxed_in": "r²SCAN+rVV10", "before_relaxation": {"source": "a measured one from the Crystallography Open Database", "space_group": "P2_1/c", "cell": {"a": 9.289, "b": 10.077, "c": 12.772, "beta": 127.17}, "sites": [["Sn", "2a", 0, 0, 0], ["C", "4e", 0.1333, 0.0801, 0.9254], ["C", "4e", 0.2417, 0.0346, 0.4745], ["C", "4e", 0.2909, 0.6087, 0.2302], ["C", "4e", 0.4774, 0.7449, 0.5881], ["Sb", "4e", 0.2567, 0.6513, 0.0548], ["H", "4e", 0.0681, 0.0562, 0.8346], ["H", "4e", 0.1381, 0.175, 0.9334], ["H", "4e", 0.1417, 0.0837, 0.4587], ["H", "4e", 0.1897, 0.558, 0.2104], ["H", "4e", 0.2248, 0.0224, 0.3932], ["H", "4e", 0.2538, 0.0454, 0.9746], ["H", "4e", 0.2988, 0.6902, 0.2724], ["H", "4e", 0.3517, 0.0827, 0.5349], ["H", "4e", 0.3999, 0.5586, 0.2878], ["H", "4e", 0.4135, 0.2059, 0.3517], ["H", "4e", 0.4599, 0.734, 0.5064], ["H", "4e", 0.4865, 0.6593, 0.6247], ["S", "4e", 0.0135, 0.2447, 0.1002], ["Cl", "4e", 0.3118, 0.5466, 0.7226]]}}, "values": {"formation_energy_eV_per_atom": -0.209, "energy_above_hull_meV_per_atom": 110, "cohesive_energy_eV_per_atom": 3.69, "band_gap_eV": 3.5, "gap_is_direct": false, "least_direct_gap_eV": 3.51, "density_g_per_cm3": 2.32, "volume_Å3_per_atom": 11.35, "magnetic_order": "none", "formation_energy_with_spin_orbit_eV_per_atom": -0.208, "band_gap_with_spin_orbit_eV": 3.5, "least_direct_gap_with_spin_orbit_eV": 3.51, "covalent_groups_of_non_metals_per_formula_unit": {"CH3": 8}, "dimensions_of_bonding": 0, "is_polar": false, "nearest_neighbours_Å": {"C–H": 1.09, "C–Sb": 2.11, "Sn–C": 2.14, "Sb–S": 2.32, "Sn–Cl": 2.63}, "neighbours": {"Sn": "2 C at 2.14 Å (180° apart), 2 Cl at 2.63 Å and 2 S at 2.72 Å [SnC₂Cl₂S₂ octahedron, angles 87 to 93°]", "C1": "3 H at 1.09 Å and 1 Sn at 2.14 Å", "C2, C3 and C4": "3 H at 1.09 Å and 1 Sb at 2.11 to 2.12 Å", "Sb": "3 C (2 at 2.11 and 1 at 2.12 Å) and 1 S at 2.32 Å [SbC₃S tetrahedron, angles 105 to 115°]", "H1, H2, H3, H4, H5, H6, H7, H8, H9, H10, H11 and H12": "1 C at 1.09 Å", "S": "1 Sb at 2.32 Å and 1 Sn at 2.72 Å (Sb–S–Sn 106°)", "Cl": "1 Sn at 2.63 Å"}, "lowest_mixture_of_other_formulas": [{"formula": "CH4", "space_group": "I-43m", "share_of_atoms": 0.769, "formation_energy_eV_per_atom": -0.258, "structure_is_from": "the Materials Project"}, {"formula": "Sb2S3", "space_group": "Pnma", "share_of_atoms": 0.086, "formation_energy_eV_per_atom": -0.319, "structure_is_from": "the Materials Project"}, {"formula": "SnCl2", "space_group": "Pnma", "share_of_atoms": 0.077, "formation_energy_eV_per_atom": -1.218, "structure_is_from": "the Materials Project"}, {"formula": "C", "share_of_atoms": 0.051}, {"formula": "Sb", "share_of_atoms": 0.017}], "energy_above_that_mixture_meV_per_atom": 110}, "measured": ["The calculation began from the structure of COD 1541659 (Beckmann et al., Zeitschrift für anorganische und allgemeine Chemie 629, 1508, 2003)."], "notes_on_the_results": {"notes": ["DFT reaches this structure both by itself and after a learned potential has taken the relaxation's first steps. No distortion of lower symmetry was looked for, except any that an order of spins or orbitals brings, so the crystal may be unstable against one.", "Its volume ends 7% smaller than in the measured structure from which it began. The calculation leaves out thermal and zero-point expansion.", "Through its 2 C, 2 S and 2 Cl, Sn shares corners with 2 Sb. Through its 3 C and 1 S, Sb shares a corner with 1 Sn.", "The strongest bonds, judged by their lengths, form separate SnC₈Sb₂H₂₄S₂Cl₂ groups, and the shortest contact between those is H–H at 2.27 Å. Between atoms other than H it is C–Cl at 3.56 Å.", "The formation energy is relative to grey Sn, graphite, rhombohedral Sb, H₂ molecules, orthorhombic S₈ and Cl₂ molecules.", "No moments survive from a start with parallel spins.", "The band gap is indirect, from the zone-boundary point k = (0.5, 0, 0) to Γ. The least direct gap lies at Γ. Here k is in the reciprocal axes of the conventional cell."]}, "run_times": {"relaxation_and_ground_state": ["The learned potential PET-MAD, first guess at the structure, which DFT may not use (78 atoms): 85 s on 4 vCPUs (AMD EPYC).", "r²SCAN+rVV10 single point, 3 runs (78 atoms): from 9 s (8 k-points) to 27 s (12 k-points, spin-polarised) on 16 vCPUs (Intel Xeon), summing to 60 s.", "r²SCAN+rVV10 relaxation, 5 runs (78 atoms): from 10 s (12 k-points, 2 steps) to 62 s (12 k-points, 12 steps) on 16 vCPUs, summing to 3.0 min.", "r²SCAN+rVV10 single point with band energies, 2 runs (78 atoms, 12 k-points): 25 s (bands at 21 k-points) and 51 s (bands at 60 k-points) on 16 vCPUs (Intel Xeon).", "r²SCAN+rVV10+SOC single point with band energies (78 atoms, 8 k-points, bands at 13 k-points): 39 s on 16 vCPUs (Intel Xeon).", "Together these used 1.7 vCPU-hours."]}}